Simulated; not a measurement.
{"formula": "FeCu2Al3", "space_group": "P4/mmm", "property": "magnetic moments under pressure", "method": {"name": "r²SCAN, from cells of slightly less and more volume with the shape and atoms relaxed, at 0 K", "program": "dft", "known_error": "In our tests of r²SCAN on three strongly magnetic metals, the net moment's fall with pressure was within 12% of the measured one in two of them, but three times too small in YFe₂, and in 29 crystals whose d ln m/d ln V was 1 or more, another meta-GGA found no magnetic order in half, and typically differed by a factor of two in the rest."}, "notes": ["The remaining notes are on the crystal's structure and ground state.", "r²SCAN puts the magnetic metals Cr, Fe and Co too low in energy beside many of their compounds, so one that has been made can seem unstable, most of all where that element is among its competing phases."], "caution": "The crystal's structure or ground state is in some doubt; see the notes after the results.", "structure": {"cell": {"a": 2.916, "c": 8.788}, "sites": [["Fe", "1a", 0, 0, 0], ["Cu", "2g", 0, 0, 0.3265], ["Al", "1d", 0.5, 0.5, 0.5], ["Al", "2h", 0.5, 0.5, 0.151]], "relaxed_in": "r²SCAN", "starting_structure": "a guess, made by putting other elements into another crystal's structure, and relaxing or resizing it with learned potentials"}, "values": {"log_moment_slope_with_log_volume": 8.33, "hydrostatic_bulk_modulus_GPa": 134}, "ground_state": {"method": "r²SCAN", "program": "dft", "energy_above_hull_meV_per_atom": 5, "magnetic_order": "antiferromagnetic"}, "notes_on_the_results": {"notes": ["With 2% less and more volume (steps of 0.02 in ln V), and the shape and atoms relaxed, in the same magnetic order, the pressure changes by +2.80 and −2.57 GPa, which is a bulk modulus of 134 GPa. Each 1% of volume changes a by 0.31% and c by 0.38%.", "The integral of the spin density's size, which is 0.19 μB per atom, changes by −18.48% when squeezed and by +14.83% when stretched, so d ln m/d ln V is 8.33.", "The remaining notes are on the crystal's structure and ground state.", "DFT often gives a metal weak moments that the real one lacks, so this one's may not be real."]}, "run_times": {"this_property": ["r²SCAN relaxation in a fixed cell, 5 runs (12 atoms, 576 k-points, spin-polarised): from 16 s (1 step) to 25 s (4 steps) on 16 vCPUs (AMD EPYC), summing to 1.7 min."]}}